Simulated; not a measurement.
{"formula": "C6H14Cl6N2Pt", "space_group": "R-3m", "property": "band gap under pressure", "method": {"name": "r²SCAN+rVV10, from cells of slightly less and more volume with the shape and atoms relaxed, at 0 K", "program": "dft", "known_error": "In our tests of r²SCAN on nine mostly stiff crystals without moments, the gap's dE/d ln V was on average 1.0 eV from the measured one and its dE/dP 7 meV per GPa, though a soft crystal's error per GPa can be many times that."}, "notes": ["Its molecules, chains or layers are only weakly bound to one another, so the modulus, and any slope per GPa, is rough.", "The slopes leave out spin–orbit coupling, which can change them.", "The remaining notes are on the crystal's structure and ground state.", "In a crystal of molecules, the gap in r²SCAN+rVV10 was typically 35 to 45% narrower than by G₀W₀ in our tests.", "With spin–orbit coupling a gap in r²SCAN+rVV10 is usually too narrow, so it needn't be nearer the real one than the gap without."], "caution": "Some of these results are doubtful; see the notes after them.", "structure": {"cell": {"a": 10.186, "c": 21.113}, "sites": [["N", "6c", 0, 0, 0.1894], ["N", "6c", 0, 0, 0.3068], ["H", "6c", 0, 0, 0.1405], ["H", "6c", 0, 0, 0.3556], ["H", "36i", 0.0216, 0.2163, 0.6961], ["H", "36i", 0.0193, 0.2141, 0.8074], ["Pt", "3a", 0, 0, 0], ["Pt", "3b", 0, 0, 0.5], ["C", "18h", 0.0804, 0.9196, 0.7882], ["C", "18h", 0.0805, 0.9195, 0.7157], ["Cl", "18h", 0.1074, 0.8926, 0.0645], ["Cl", "18h", 0.1068, 0.8932, 0.4352]], "relaxed_in": "r²SCAN+rVV10", "starting_structure": "a measured one from the Crystallography Open Database"}, "values": {"gap_slope_with_pressure_meV_per_GPa": -22.5, "gap_slope_with_log_volume_eV": 0.47, "least_direct_gap_slope_with_log_volume_eV": 0.47, "hydrostatic_bulk_modulus_GPa": 20.8}, "ground_state": {"method": "r²SCAN+rVV10", "program": "dft", "energy_above_hull_meV_per_atom": 128, "band_gap_eV": 2.24, "band_gap_with_spin_orbit_eV": 2.09, "magnetic_order": "none"}, "notes_on_the_results": {"notes": ["With 2% less and more volume (steps of 0.02 in ln V), and the shape and atoms relaxed, the pressure changes by +0.45 and −0.38 GPa, which is a bulk modulus of 20.8 GPa. Each 1% of volume changes a by 0.40% and c by 0.20%.", "The r²SCAN+rVV10 gap changes by −9 meV when squeezed and by +10 meV when stretched, so dE/d ln V is 0.47 eV and dE/dP is −22.5 meV per GPa.", "The gap stays direct, so the least direct gap has nearly the same slope.", "A slope of under 1 eV in the volume is within the method's error, so even its sign is unsure."]}, "run_times": {"this_property": ["r²SCAN+rVV10 relaxation in a fixed cell, 5 runs (58 atoms, 4×4×4 k-mesh): from 15 s (1 step) to 32 s (6 steps) on 16 vCPUs (Intel Xeon), summing to 2.0 min.", "r²SCAN+rVV10 single point with band energies, 3 runs (58 atoms, 3×3×3 k-mesh, bands at 24 k-points): 9 to 19 s each on 16 vCPUs, summing to 45 s.", "Together these used 43 vCPU-minutes."]}}